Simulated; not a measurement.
{"material": "WC on ZnO(0001)", "family": "contacts to zinc oxide and gallium oxide", "design": {"semiconductor": "ZnO", "face": "(0001)", "contact": "WC"}, "name": "WC on ZnO(0001)", "semiconductor": "ZnO", "semiconductor_face": "(0001)", "contact": "WC", "contact_structure": "WC type", "contact_space_group": "P-6m2", "spin": "none, so any magnetic order is left out", "terminating_element": null, "segregated_element": null, "method": "Periodic cells of alternating semiconductor and contact, each with two interfaces and its own orientation of the contact, which takes the strain. The learned potential PET-MAD chose each cell's endings and arrangement. Our DFT code then relaxed all but the semiconductor's middle in r²SCAN (PAW, 480 eV). A barrier joins r²SCAN's Fermi level to the bulk's HSE06 band edges through the electrostatic potential in that middle, with spin–orbit coupling in the valence edge. It is the named face's, and the interface energy is the mean of that face's and the opposite one's. The interface energy is against the bulk semiconductor and the strained contact, whose strain energy is the learned potential's, at the chemical potentials given, which are in the middle of any range that is left free, and against the pure element for any added atoms. That with no reservoir has each cell at the potentials that favour it least, of those that the two crystals allow. A relaxation has settled once its forces are under 0.12 eV/Å and the next step promises under 0.03 eV, or once they are under 0.35 eV/Å and two steps have gained under 0.03 eV.", "check_against_measurements": {"summary": "This method failed its comparison with measurements on such contacts. Against published electron barriers of 28 contacts on ZnO and β-Ga₂O₃, it was 0.57 eV off (root mean square), and 0.28 eV too low on average. The difference between two contacts was 0.75 eV off, which is worse than the 0.25 eV of predicting none, as it makes barriers vary with the metal far more than measured ones do. Compounds and interface energies are unchecked. That comparison came before the search was made to favour stoichiometric faces, and a rerun of most of its cases was still worse than predicting none. The calculated gaps of ZnO and β-Ga₂O₃ are only 2.50 and 4.19 eV, against a measured 3.35 (as quoted in Allen's thesis, University of Canterbury, 2008) and 4.88 (as quoted by Mock et al., Physical Review B 96, 245205, 2017), so hole barriers are probably too low. So these values are this method's, and aren't known to be a real contact's.", "properties": {}}, "notes": ["on this polar face the barrier is rough, as the potential's slope in the semiconductor's middle is followed in a straight line to the face", "every interface is clean and at 0 K; the search lets the outer 3 to 4 Å of each crystal mix, which for a reactive metal can take up most or all of the contact, as that may be only 11 Å thick", "the search is short and can miss the lowest arrangement, and the barriers have no image lowering or band bending", "the k-mesh is shifted to leave out the zone's centre, so states at a band's very edge aren't sampled; a negative barrier means that the Fermi level lies in the band, and its size is rough", "VASP supplied the band edges' small steps from the k-mesh to the true extrema, and the spin–orbit shift", "in choosing the cells, any more or less O than a stoichiometric face has was priced at whichever end of the semiconductor's range of chemical potentials favours it least", "the search could add or remove outer atoms, so the element that meets the contact needn't be the one that usually ends this face"], "caution": "Some of these results are doubtful; see the notes after them.", "electron_barrier_eV": -0.82, "hole_barrier_eV": 3.32, "hse06_band_gap_eV": 2.5, "interface_energy_J_per_m2": -0.53, "interface_energy_with_no_reservoir_J_per_m2": 1.8, "values_are": "means over the cells", "cells_without_a_result": 0, "barrier_standard_error_eV": 0.27, "barrier_standard_error_is": "from the 0.27 eV by which such a contact's cells usually scatter", "chemical_potentials_against_the_elements_eV": {"Zn": -1.64, "O": -1.64, "W": -0.23, "C": -0.23}, "cells": [{"contact_face": "(0001)", "contact_strains_percent": [-1.9, -1.9], "area_angstrom2": 63.6, "formula": "C36O65W45Zn55", "electron_barrier_eV": -0.82, "hole_barrier_eV": 3.32, "interface_energy_J_per_m2": -0.53, "rough_electron_barrier_at_the_opposite_face_eV": -0.09, "k_mesh": [4, 4, 1], "largest_force_eV_per_angstrom": 0.117, "relaxation_settled": true, "thickest_mixed_layer_angstrom": 0.0, "contact_atoms": 81, "contact_atoms_over_3.6_angstrom_from_the_semiconductors": 49, "structure_from_the_learned_potential": {"lattice_angstrom": [[-1.619, 8.415, 0.0], [-6.478, -5.61, 0.0], [-2.201, 0.609, 35.498]], "species": ["W", "W", "W", "W", "W", "W", "W", "W", "W", "C", "C", "C", "C", "C", "C", "C", "C", "C", "W", "W", "W", "W", "W", "W", "W", "W", "W", "O", "O", "O", "O", "O", "O", "O", "Zn", "Zn", "Zn", "Zn", "Zn", "Zn", "O", "O", "O", "O", "O", "O", "O", "Zn", "Zn", "Zn", "Zn", "Zn", "Zn", "Zn", "O", "O", "O", "O", "O", "O", "O", "Zn", "Zn", "Zn", "Zn", "Zn", "Zn", "Zn", "O", "O", "O", "O", "O", "O", "O", "Zn", "Zn", "Zn", "Zn", "Zn", "Zn", "Zn", "O", "O", "O", "O", "O", "O", "O", "Zn", "Zn", "Zn", "Zn", "Zn", "Zn", "Zn", "O", "O", "O", "O", "O", "O", "O", "Zn", "Zn", "Zn", "Zn", "Zn", "Zn", "Zn", "O", "O", "O", "O", "O", "O", "O", "Zn", "Zn", "Zn", "Zn", "Zn", "Zn", "Zn", "O", "O", "O", "O", "O", "O", "O", "Zn", "Zn", "Zn", "Zn", "Zn", "Zn", "Zn", "O", "O", "O", "O", "O", "O", "O", "O", "O", "W", "W", "W", "W", "W", "W", "W", "W", "W", "C", "C", "C", "C", "C", "C", "C", "C", "C", "W", "W", "W", "W", "W", "W", "W", "W", "W", "C", "C", "C", "C", "C", "C", "C", "C", "C", "W", "W", "W", "W", "W", "W", "W", "W", "W", "C", "C", "C", "C", "C", "C", "C", "C", "C"], "cartesian_positions_angstrom": [[-6.447, -3.669, -15.492], [-2.666, 2.878, -15.493], [-5.368, 3.816, -15.491], [-7.535, 1.93, -15.475], [-3.21, 5.675, -15.474], [-4.829, 1.0, -15.472], [-6.983, -0.873, -15.468], [-2.134, 0.055, -15.47], [-4.288, -1.807, -15.463], [-6.997, 3.483, -14.064], [-1.604, 1.613, -14.065], [-4.283, 2.569, -14.055], [-2.119, 4.437, -14.035], [-6.454, 0.691, -14.024], [-3.761, -0.261, -14.01], [-4.827, 5.372, -14.009], [-5.888, -2.125, -14.004], [-2.675, 7.212, -13.998], [-6.472, -3.704, -12.704], [-2.651, 2.906, -12.679], [-5.376, 3.821, -12.676], [-4.838, 1.037, -12.65], [-2.138, 0.052, -12.627], [-7.54, 1.941, -12.611], [-6.961, -0.875, -12.587], [-3.194, 5.64, -12.585], [-4.283, -1.862, -12.521], [-6.997, 3.547, -11.372], [-6.404, 0.764, -11.355], [-1.642, 1.622, -11.328], [-4.25, 2.63, -11.324], [-3.76, -0.074, -11.253], [-4.472, -2.437, -10.514], [-3.148, 5.385, -10.508], [-1.233, -1.071, -10.264], [-6.277, -3.212, -10.07], [-1.478, 4.492, -10.059], [-4.832, 4.665, -9.947], [-3.196, 1.524, -9.966], [-5.404, -0.759, -9.95], [-1.586, -0.915, -8.349], [-6.467, -3.694, -8.243], [-3.214, 1.834, -8.145], [-6.477, 1.853, -8.168], [-1.635, 4.644, -8.116], [-4.866, 4.625, -8.052], [-4.894, -0.863, -8.101], [-8.035, 2.811, -7.612], [-3.231, 5.64, -7.529], [-4.924, 2.724, -7.486], [-3.188, -0.078, -7.502], [-4.85, -2.768, -7.472], [-6.544, 0.087, -7.444], [-1.601, 2.792, -7.462], [-4.858, -2.8, -5.533], [-6.493, 0.0, -5.496], [-3.224, -0.018, -5.565], [-4.848, 2.796, -5.525], [-0.01, 0.018, -5.618], [-1.621, 2.793, -5.53], [-3.239, 5.629, -5.573], [-6.472, -3.754, -4.891], [-1.638, 4.67, -4.889], [-4.862, -0.926, -4.89], [-6.498, 1.89, -4.9], [-1.592, -0.927, -4.893], [-3.244, 1.85, -4.889], [-4.846, 4.671, -4.901], [-6.478, -3.74, -2.929], [-1.619, 4.675, -2.929], [-4.858, -0.935, -2.929], [-6.478, 1.87, -2.929], [-1.619, -0.935, -2.929], [-3.239, 1.87, -2.929], [-4.858, 4.675, -2.929], [-4.858, -2.805, -2.296], [-6.478, 0.0, -2.296], [-3.239, 0.0, -2.296], [-4.858, 2.805, -2.296], [0.0, 0.0, -2.296], [-1.619, 2.805, -2.296], [-3.239, 5.61, -2.296], [-4.858, -2.805, -0.316], [-6.478, 0.0, -0.316], [-3.239, 0.0, -0.316], [-4.858, 2.805, -0.316], [0.0, 0.0, -0.316], [-1.619, 2.805, -0.316], [-3.239, 5.61, -0.316], [-6.478, -3.74, 0.316], [-1.619, 4.675, 0.316], [-4.858, -0.935, 0.316], [-6.478, 1.87, 0.316], [-1.619, -0.935, 0.316], [-3.239, 1.87, 0.316], [-4.858, 4.675, 0.316], [-6.478, -3.74, 2.296], [-1.619, 4.675, 2.296], [-4.858, -0.935, 2.296], [-6.478, 1.87, 2.296], [-1.619, -0.935, 2.296], [-3.239, 1.87, 2.296], [-4.858, 4.675, 2.296], [-4.858, -2.805, 2.929], [-6.478, 0.0, 2.929], [-3.239, 0.0, 2.929], [-4.858, 2.805, 2.929], [0.0, 0.0, 2.929], [-1.619, 2.805, 2.929], [-3.239, 5.61, 2.929], [-4.864, -2.808, 4.926], [-6.478, 0.005, 4.926], [-3.236, -0.004, 4.926], [-4.852, 2.795, 4.928], [-0.001, -0.002, 4.931], [-1.616, 2.814, 4.928], [-3.252, 5.606, 4.929], [-6.483, -3.743, 5.512], [-1.623, 4.685, 5.504], [-4.86, -0.937, 5.501], [-6.476, 1.872, 5.514], [-1.619, -0.941, 5.51], [-3.228, 1.864, 5.504], [-4.87, 4.663, 5.505], [-1.632, 4.716, 7.516], [-3.193, 1.855, 7.514], [-4.896, 4.637, 7.516], [-1.616, -0.952, 7.524], [-6.491, -3.745, 7.526], [-6.469, 1.882, 7.528], [-4.861, -0.936, 7.51], [-3.286, 5.596, 8.091], [-1.605, 2.84, 8.094], [-6.48, -5.616, 8.094], [-4.829, 2.769, 8.103], [-6.474, 0.012, 8.081], [-4.875, -2.807, 8.082], [-3.234, -0.014, 8.077], [-3.243, -0.542, 10.105], [-5.377, -2.469, 10.104], [-5.977, 0.34, 10.104], [-6.497, 3.173, 10.117], [-2.15, 6.912, 10.117], [-1.093, 1.283, 10.118], [-3.84, 2.252, 10.123], [-4.282, 5.066, 10.124], [-1.621, 4.047, 10.129], [-4.344, 0.676, 11.396], [-3.774, -2.125, 11.396], [-6.484, -1.218, 11.398], [-7.027, 1.606, 11.4], [-1.627, -0.263, 11.4], [-5.948, -4.007, 11.4], [-4.874, 3.493, 11.409], [-2.182, 2.528, 11.41], [-2.69, 5.342, 11.41], [-3.253, -0.57, 12.807], [-5.952, 0.352, 12.808], [-5.402, -2.447, 12.808], [-2.167, 6.904, 12.815], [-1.094, 1.292, 12.815], [-6.49, 3.166, 12.815], [-3.801, 2.229, 12.813], [-4.323, 5.042, 12.814], [-1.627, 4.089, 12.815], [-4.333, 0.673, 14.269], [-6.488, -1.2, 14.269], [-3.788, -2.129, 14.269], [-7.029, 1.607, 14.27], [-1.632, -0.262, 14.27], [-5.95, -4.001, 14.27], [-4.871, 3.481, 14.271], [-2.707, 5.348, 14.272], [-2.173, 2.541, 14.271], [-1.63, 4.1, 15.695], [-3.792, 2.23, 15.692], [-1.092, 1.295, 15.693], [-5.95, 0.36, 15.694], [-3.251, -0.573, 15.695], [-2.17, 6.906, 15.696], [-5.409, -2.443, 15.694], [-4.329, 5.038, 15.694], [-6.49, 3.166, 15.694], [-2.172, 2.544, 17.139], [-4.332, 0.673, 17.144], [-1.632, -0.262, 17.145], [-6.489, -1.195, 17.146], [-3.79, -2.13, 17.144], [-2.709, 5.35, 17.144], [-5.95, -4.0, 17.14], [-4.87, 3.479, 17.139], [-7.029, 1.608, 17.144], [-1.631, 4.104, 18.59], [-3.793, 2.231, 18.582], [-1.093, 1.298, 18.582], [-5.95, 0.361, 18.593], [-3.252, -0.572, 18.591], [-2.173, 6.904, 18.594], [-5.411, -2.442, 18.585], [-4.326, 5.037, 18.585], [-6.489, 3.17, 18.583]]}, "structure_relaxed_in_r2scan": {"lattice_angstrom": [[-1.619, 8.415, 0.0], [-6.478, -5.61, 0.0], [-2.201, 0.655, 35.432]], "species": ["W", "W", "W", "W", "W", "W", "W", "W", "W", "C", "C", "C", "C", "C", "C", "C", "C", "C", "W", "W", "W", "W", "W", "W", "W", "W", "W", "O", "O", "O", "O", "O", "O", "O", "Zn", "Zn", "Zn", "Zn", "Zn", "Zn", "O", "O", "O", "O", "O", "O", "O", "Zn", "Zn", "Zn", "Zn", "Zn", "Zn", "Zn", "O", "O", "O", "O", "O", "O", "O", "Zn", "Zn", "Zn", "Zn", "Zn", "Zn", "Zn", "O", "O", "O", "O", "O", "O", "O", "Zn", "Zn", "Zn", "Zn", "Zn", "Zn", "Zn", "O", "O", "O", "O", "O", "O", "O", "Zn", "Zn", "Zn", "Zn", "Zn", "Zn", "Zn", "O", "O", "O", "O", "O", "O", "O", "Zn", "Zn", "Zn", "Zn", "Zn", "Zn", "Zn", "O", "O", "O", "O", "O", "O", "O", "Zn", "Zn", "Zn", "Zn", "Zn", "Zn", "Zn", "O", "O", "O", "O", "O", "O", "O", "Zn", "Zn", "Zn", "Zn", "Zn", "Zn", "Zn", "O", "O", "O", "O", "O", "O", "O", "O", "O", "W", "W", "W", "W", "W", "W", "W", "W", "W", "C", "C", "C", "C", "C", "C", "C", "C", "C", "W", "W", "W", "W", "W", "W", "W", "W", "W", "C", "C", "C", "C", "C", "C", "C", "C", "C", "W", "W", "W", "W", "W", "W", "W", "W", "W", "C", "C", "C", "C", "C", "C", "C", "C", "C"], "cartesian_positions_angstrom": [[-6.444, -3.716, -15.512], [-2.666, 2.829, -15.509], [-5.367, 3.767, -15.5], [-7.536, 1.881, -15.479], [-3.21, 5.63, -15.482], [-4.829, 0.95, -15.483], [-6.983, -0.918, -15.488], [-2.13, 0.008, -15.475], [-4.286, -1.851, -15.479], [-6.99, 3.437, -14.069], [-1.592, 1.568, -14.066], [-4.288, 2.517, -14.064], [-2.126, 4.4, -14.046], [-6.455, 0.63, -14.036], [-3.763, -0.317, -14.021], [-4.826, 5.333, -14.017], [-5.883, -2.164, -14.027], [-2.678, 7.159, -13.995], [-6.449, -3.726, -12.736], [-2.653, 2.855, -12.726], [-5.371, 3.766, -12.697], [-4.832, 0.972, -12.675], [-2.137, 0.016, -12.64], [-7.534, 1.888, -12.626], [-6.987, -0.948, -12.641], [-3.208, 5.567, -12.596], [-4.294, -1.9, -12.556], [-6.991, 3.511, -11.412], [-6.4, 0.664, -11.362], [-1.606, 1.628, -11.353], [-4.248, 2.566, -11.365], [-3.736, -0.066, -11.248], [-4.561, -2.345, -10.494], [-3.097, 5.444, -10.452], [-1.215, -1.052, -10.261], [-6.396, -3.0, -10.088], [-1.489, 4.514, -9.997], [-4.852, 4.787, -10.041], [-3.162, 1.569, -9.995], [-5.379, -0.649, -9.905], [-1.582, -0.874, -8.356], [-6.47, -3.676, -8.255], [-3.208, 1.862, -8.171], [-6.465, 1.857, -8.157], [-1.647, 4.69, -8.028], [-4.877, 4.659, -8.115], [-4.882, -0.827, -8.049], [-8.019, 2.844, -7.632], [-3.262, 5.67, -7.542], [-4.915, 2.772, -7.52], [-3.173, -0.033, -7.494], [-4.857, -2.756, -7.502], [-6.544, 0.104, -7.402], [-1.588, 2.815, -7.459], [-4.861, -2.791, -5.546], [-6.49, 0.015, -5.454], [-3.218, 0.0, -5.551], [-4.846, 2.815, -5.542], [-0.004, 0.029, -5.62], [-1.622, 2.802, -5.518], [-3.253, 5.649, -5.567], [-6.471, -3.742, -4.898], [-1.65, 4.686, -4.899], [-4.854, -0.921, -4.896], [-6.491, 1.912, -4.905], [-1.584, -0.91, -4.897], [-3.248, 1.868, -4.893], [-4.853, 4.687, -4.908], [-6.478, -3.74, -2.929], [-1.619, 4.675, -2.929], [-4.858, -0.935, -2.929], [-6.478, 1.87, -2.929], [-1.619, -0.935, -2.929], [-3.239, 1.87, -2.929], [-4.858, 4.675, -2.929], [-4.858, -2.805, -2.296], [-6.478, 0.0, -2.296], [-3.239, 0.0, -2.296], [-4.858, 2.805, -2.296], [0.0, 0.0, -2.296], [-1.619, 2.805, -2.296], [-3.239, 5.61, -2.296], [-4.858, -2.805, -0.316], [-6.478, 0.0, -0.316], [-3.239, 0.0, -0.316], [-4.858, 2.805, -0.316], [0.0, 0.0, -0.316], [-1.619, 2.805, -0.316], [-3.239, 5.61, -0.316], [-6.478, -3.74, 0.316], [-1.619, 4.675, 0.316], [-4.858, -0.935, 0.316], [-6.478, 1.87, 0.316], [-1.619, -0.935, 0.316], [-3.239, 1.87, 0.316], [-4.858, 4.675, 0.316], [-6.478, -3.74, 2.296], [-1.619, 4.675, 2.296], [-4.858, -0.935, 2.296], [-6.478, 1.87, 2.296], [-1.619, -0.935, 2.296], [-3.239, 1.87, 2.296], [-4.858, 4.675, 2.296], [-4.858, -2.805, 2.929], [-6.478, 0.0, 2.929], [-3.239, 0.0, 2.929], [-4.858, 2.805, 2.929], [0.0, 0.0, 2.929], [-1.619, 2.805, 2.929], [-3.239, 5.61, 2.929], [-4.865, -2.806, 4.928], [-6.479, 0.007, 4.928], [-3.237, -0.004, 4.928], [-4.852, 2.795, 4.928], [-0.001, -0.001, 4.932], [-1.615, 2.816, 4.929], [-3.254, 5.607, 4.929], [-6.482, -3.741, 5.524], [-1.624, 4.689, 5.514], [-4.861, -0.935, 5.514], [-6.476, 1.875, 5.526], [-1.619, -0.939, 5.522], [-3.227, 1.866, 5.514], [-4.871, 4.664, 5.516], [-1.632, 4.72, 7.531], [-3.188, 1.853, 7.53], [-4.898, 4.634, 7.532], [-1.611, -0.955, 7.542], [-6.492, -3.748, 7.544], [-6.467, 1.886, 7.546], [-4.861, -0.937, 7.527], [-3.291, 5.594, 8.113], [-1.601, 2.845, 8.109], [-6.478, -5.617, 8.124], [-4.822, 2.765, 8.124], [-6.47, 0.017, 8.106], [-4.878, -2.806, 8.109], [-3.23, -0.019, 8.1], [-3.248, -0.543, 10.115], [-5.382, -2.465, 10.113], [-5.977, 0.344, 10.114], [-6.499, 3.173, 10.128], [-2.153, 6.914, 10.129], [-1.096, 1.288, 10.129], [-3.841, 2.256, 10.133], [-4.284, 5.068, 10.135], [-1.627, 4.051, 10.142], [-4.343, 0.68, 11.401], [-3.776, -2.123, 11.402], [-6.487, -1.212, 11.403], [-7.03, 1.61, 11.405], [-1.628, -0.259, 11.405], [-5.949, -4.004, 11.405], [-4.874, 3.494, 11.412], [-2.182, 2.534, 11.414], [-2.695, 5.346, 11.414], [-3.252, -0.567, 12.781], [-5.953, 0.358, 12.781], [-5.403, -2.444, 12.781], [-2.167, 6.908, 12.788], [-1.093, 1.295, 12.788], [-6.49, 3.17, 12.788], [-3.8, 2.234, 12.787], [-4.323, 5.045, 12.788], [-1.628, 4.094, 12.789], [-4.333, 0.674, 14.243], [-6.487, -1.199, 14.243], [-3.788, -2.128, 14.242], [-7.028, 1.608, 14.244], [-1.631, -0.261, 14.244], [-5.949, -4.001, 14.243], [-4.871, 3.481, 14.245], [-2.707, 5.349, 14.246], [-2.172, 2.542, 14.245], [-1.629, 4.102, 15.655], [-3.792, 2.231, 15.654], [-1.091, 1.296, 15.655], [-5.949, 0.362, 15.656], [-3.25, -0.571, 15.656], [-2.17, 6.908, 15.657], [-5.408, -2.442, 15.656], [-4.329, 5.039, 15.656], [-6.49, 3.167, 15.654], [-2.171, 2.542, 17.086], [-4.331, 0.672, 17.094], [-1.632, -0.263, 17.094], [-6.488, -1.196, 17.091], [-3.79, -2.13, 17.09], [-2.71, 5.349, 17.09], [-5.949, -4.001, 17.088], [-4.87, 3.478, 17.087], [-7.029, 1.608, 17.093], [-1.627, 4.108, 18.515], [-3.792, 2.228, 18.516], [-1.091, 1.293, 18.518], [-5.948, 0.362, 18.529], [-3.251, -0.573, 18.526], [-2.171, 6.908, 18.527], [-5.407, -2.438, 18.523], [-4.328, 5.042, 18.519], [-6.491, 3.166, 18.514]]}}], "notes_on_the_results": {"notes": ["in cell 1 the two interfaces together hold much more O than the semiconductor's formula gives, as the search could add and remove atoms; a real contact with less O to draw on could have another barrier", "at electron barriers under 0.37 eV the Fermi level is inside r²SCAN's own conduction band, whose electrons may hold the barrier up", "a negative interface energy may mean that the two crystals gain by reacting, or may come from where a free chemical potential was put in its range. The barrier is that of the arrangements found, and another search could give a different one", "the search could add or remove atoms at the chemical potentials given, as if from a reservoir, and the interface energy includes what that gained; had the two crystals been their only source, with pure elements left over, the same cells would give 1.80 J/m², or less if those elements reacted in turn"]}, "run_times": ["structure search with the learned potential PET-MAD, 8 runs (89 to 209 atoms): 465 to 960 s each on 16 vCPUs (AMD EPYC, Intel Xeon).", "r²SCAN relaxation in our DFT code (201 atoms): 247 s on 16 vCPUs (AMD EPYC).", "r²SCAN single point in our DFT code (201 atoms): 1,355 s on 16 vCPUs (Intel Xeon)."]}